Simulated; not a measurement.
{"formula": "Cr3Ge", "space_group": "Pm-3n", "property": "magnetic moments under pressure", "method": {"name": "r²SCAN, from cells of slightly less and more volume with the shape and atoms relaxed, at 0 K", "program": "dft", "known_error": "In our tests of r²SCAN on three strongly magnetic metals, the net moment's fall with pressure was within 12% of the measured one in two of them, but three times too small in YFe₂, and in 29 crystals whose d ln m/d ln V was 1 or more, another meta-GGA found no magnetic order in half, and typically differed by a factor of two in the rest."}, "notes": ["r²SCAN can give V, Cr or Mn moments that are too large, or that the real metal lacks, and may then make it far too soft. In one test, on ten metals in which a third or more of the atoms were of those elements and had at least 1 μB, three bulk moduli were 24 to 43% below the measured ones, and the rest within 18%.", "The remaining notes are on the crystal's structure and ground state.", "r²SCAN puts the magnetic metals Cr, Fe and Co too low in energy beside many of their compounds, so one that has been made can seem unstable, most of all where that element is among its competing phases.", "r²SCAN can give a metal moments that are too large, or that the real one lacks, and can choose the wrong order."], "caution": "Some of these results are doubtful; see the notes after them.", "values": {"log_moment_slope_with_log_volume": 3.66, "hydrostatic_bulk_modulus_GPa": 69.6}, "structure": {"cell": {"a": 4.676}, "sites": [["Cr", "6c", 0.25, 0, 0.5], ["Ge", "2a", 0, 0, 0]], "relaxed_in": "r²SCAN", "starting_structure": "a calculated one from the Materials Project"}, "ground_state": {"method": "r²SCAN", "program": "dft", "energy_above_hull_meV_per_atom": 37, "magnetic_order": "antiferromagnetic"}, "notes_on_the_results": {"notes": ["With 2% less and more volume (steps of 0.02 in ln V), and the shape and atoms relaxed, in the same magnetic order, the pressure changes by +1.59 and −1.20 GPa, which is a bulk modulus of 69.6 GPa.", "The integral of the spin density's size, which is 1.76 μB per atom, changes by −7.32% when squeezed and by +7.32% when stretched, so d ln m/d ln V is 3.66.", "Its elastic constants give a hydrostatic bulk modulus of 73.8 GPa instead, so the modulus and any slopes are rough.", "The remaining notes are on the crystal's structure and ground state.", "In its magnetic order, a distortion strains the crystal by up to 0.8% and shifts atoms by up to 0.01 Å, which is averaged out in the structure that is given."]}, "run_times": {"this_property": ["r²SCAN relaxation in a fixed cell, 7 runs (8 atoms, 864 k-points, spin-polarised): from 27 s to 85 s (both of those: 1 step) on 16 vCPUs, summing to 5.8 min."]}}